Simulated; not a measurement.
{"formula": "Ca3Fe2Si3O12", "space_group": "Ia-3d", "property": "the elastic constants, and the bulk, shear and Young's moduli", "method": {"name": "small strains, starting from the crystal as relaxed in rVV10", "program": "VASP 6.6.1", "run_in": "rVV10", "as_run": ["VASP strained the relaxed crystal, in rVV10."], "in_general": "The cell is strained slightly along each independent direction, its atoms are relaxed, and the elastic constants are read from the stresses, in the ground state's own method and magnetic order. The moduli are Hill's means for a dense polycrystal at 0 K. They say how a perfect crystal gives at first, and nothing of when it yields or breaks. Our DFT code, VASP or ABINIT gives the forces and stresses, and our own scripts fit the constants to them. Outside our DFT code they also relax the atoms, and they correct VASP's stress for its cutoff."}, "notes": ["VASP strained the relaxed crystal, in rVV10."], "structure": {"cell": {"a": 12.184}, "sites": [["Ca", "24c", 0.125, 0, 0.25], ["Fe", "16a", 0, 0, 0], ["Si", "24d", 0.375, 0, 0.25], ["O", "96h", 0.0393, 0.0501, 0.6561]], "relaxed_in": "rVV10", "starting_structure": "a measured one from the Crystallography Open Database"}, "values": {"bulk_modulus_in_GPa": 141, "shear_modulus_in_GPa": 77, "Young's_modulus_in_GPa": 195}, "notes_on_the_results": {"notes": ["Elastic constants in GPa (atoms relaxed under strains of about 1%, averaged over magnetic domains): C₁₁ = 253, C₁₂ = 85.3, C₄₄ = 72.7.", "A polycrystal, by Hill's mean: bulk modulus 141 GPa, shear modulus 77.0 GPa, Young's modulus 195 GPa, Poisson's ratio 0.27."]}, "run_times": {"this_calculation": ["The learned potential PET-OMat, finite-difference Hessian to precondition DFT's relaxation, 5 runs (80 atoms): 24 to 52 s each on 4 vCPUs (AMD EPYC), summing to 3.3 min.", "VASP, rVV10 relaxation in a fixed cell for the elastic constants, 5 runs (80 atoms, 4×4×4 k-mesh, spin-polarised): from 86 min (2 steps) to 3.4 h (4 steps) on 32 vCPUs, summing to 12 h.", "Together these used 397 vCPU-hours."]}}